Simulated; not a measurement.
{"formula": "Sr2ScPd3As4", "space_group": "P-4m2", "property": "electric field gradients and quadrupole couplings", "method": {"name": "r²SCAN", "program": "dft", "known_error": "In our tests on 74 crystals, 83 quadrupole couplings of various elements lay typically 10% from the measured ones, and within 25% four times in five, though small ones can be far off."}, "notes": ["The gradients are for atoms at rest. Vzz is the tensor's principal value of largest size. A coupling is the size of eQVzz/h, for the isotope's tabulated quadrupole moment Q (Stone, IAEA, INDC(NDS)-0833, 2021). A site's number counts its element's sites in the structure's order."], "caution": "Some of these results are doubtful; see the notes after them.", "values": {"sites": {"Sr": {"Vzz_1e21_V_per_m2": 1.13, "asymmetry": 0.01, "isotope": "87Sr", "quadrupole_coupling_size_MHz": 8.35, "highest_NQR_line_MHz": 1.39}, "Sc": {"Vzz_1e21_V_per_m2": 1.44, "asymmetry": 0.0, "isotope": "45Sc", "quadrupole_coupling_size_MHz": 7.65, "highest_NQR_line_MHz": 1.64}, "Pd1": {"Vzz_1e21_V_per_m2": null}, "Pd2": {"Vzz_1e21_V_per_m2": null}, "As1": {"Vzz_1e21_V_per_m2": -14.5, "asymmetry": 0.0, "Vzz_axis": "along c", "isotope": "75As", "quadrupole_coupling_size_MHz": 109, "highest_NQR_line_MHz": 54.6}, "As2": {"Vzz_1e21_V_per_m2": -15.5, "asymmetry": 0.0, "Vzz_axis": "along c", "isotope": "75As", "quadrupole_coupling_size_MHz": 117, "highest_NQR_line_MHz": 58.3}, "As3": {"Vzz_1e21_V_per_m2": -11.9, "asymmetry": 0.33, "Vzz_axis": "at right angles to c", "isotope": "75As", "quadrupole_coupling_size_MHz": 89.6, "highest_NQR_line_MHz": 45.6}}}, "structure": {"cell": {"a": 4.413, "c": 10.725}, "sites": [["Sr", "2g", 0, 0.5, 0.2668], ["Sc", "1a", 0, 0, 0], ["Pd", "1b", 0.5, 0.5, 0], ["Pd", "2g", 0, 0.5, 0.6141], ["As", "1c", 0.5, 0.5, 0.5], ["As", "1d", 0, 0, 0.5], ["As", "2g", 0, 0.5, 0.8576]], "relaxed_in": "r²SCAN", "starting_structure": "a calculated one from the Alexandria database"}, "ground_state": {"method": "r²SCAN", "program": "dft", "energy_above_hull_meV_per_atom": 76, "magnetic_order": "none"}, "notes_on_the_results": {"notes": ["In 10²¹ V/m², Vzz comes out as +0.21 (asymmetry 0.00) at Pd1 and −4.08 (asymmetry 0.13) at Pd2. That isn't given as a value, since it's what is left of large parts that cancel, on which our codes have disagreed.", "By Löwdin's projections, As1's p orbital along the axis of Vzz holds 1.33 electrons, and the two across it 1.09 each on average; As2's p orbital along the axis of Vzz holds 1.33 electrons, and the two across it 1.09 each on average; As3's p orbital along the axis of Vzz holds 1.40 electrons, and the two across it 1.29 each on average. These counts move charge from anions to cations, so they compare only between sites with like neighbours, and to about 0.03 electron. In our tests such counts followed large changes of a gradient, but not always those of about 10%.", "At Sr and Sc, a coarser mesh of k-points may change the gradient by up to a quarter, or by 0.04 × 10²¹ V/m² where it is small."]}, "run_times": {"this_property": ["r²SCAN single point with electric field gradients, 2 runs (10 atoms): 12 s (968 k-points) and 20 s (1,960 k-points) on 16 vCPUs (AMD EPYC).", "r²SCAN single point (10 atoms, 432 k-points): 42 s on 4 vCPUs (AMD EPYC).", "Together these used 11 vCPU-minutes."]}}